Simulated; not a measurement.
{"formula": "CaMo(PO4)2", "space_group": "C2/m", "property": "a calculation that gave no result", "of": {"calculation": "magnetocrystalline anisotropy", "settings": {"functional": "r2SCAN", "self-consistent": false}}, "method": {"name": "magnetocrystalline anisotropy, for the crystal as relaxed in r²SCAN+U (U = 2.7 eV on Mo)", "program": "dft"}, "notes": ["The remaining notes are on the crystal's structure and ground state.", "The gap in r²SCAN+U may be too narrow, but a U on Mo or W can also open a gap in a crystal that is really a metal.", "r²SCAN+U can choose the wrong magnetic order, or give one to a crystal that really has none."], "structure": {"cell": {"a": 7.965, "b": 5.324, "c": 7.108, "beta": 91.97}, "sites": [["Ca", "2a", 0, 0, 0], ["Mo", "2c", 0, 0, 0.5], ["P", "4i", 0.3632, 0, 0.7308], ["O", "4i", 0.2425, 0, 0.5548], ["O", "4i", 0.281, 0, 0.9169], ["O", "8j", 0.0267, 0.2601, 0.2862]], "relaxed_in": "r²SCAN+U (U = 2.7 eV on Mo)", "starting_structure": "a calculated one from the Open Quantum Materials Database"}, "ground_state": {"method": "r²SCAN+U", "program": "dft", "energy_above_hull_meV_per_atom": 5, "magnetic_order": "antiferromagnetic"}, "notes_on_the_results": {"notes": ["The anisotropy is not settled, since second variation couldn't be solved, and self-consistent runs alone aren't made for an order of so low a symmetry. The finest k-mesh has 54 points, with a smearing of 0.05 eV."]}, "run_times": {"this_calculation": ["r²SCAN single point with force-theorem magnetic anisotropy, stopped by an error (24 atoms, 45 k-points, spin-polarised): 42 s on 16 vCPUs (AMD EPYC).", "r²SCAN single point, 2 runs (24 atoms, spin-polarised): 21 s (54 k-points) and 22 s (45 k-points) on 16 vCPUs (AMD EPYC).", "pymatgen, Ewald sums of magnetic dipoles: 1 s on 4 vCPUs (AMD EPYC).", "Together these used 23 vCPU-minutes."]}}